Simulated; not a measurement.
{"formula": "C14H10N2O4S", "space_group": "P-1", "property": "effective masses", "method": {"name": "r²SCAN+rVV10 without spin–orbit coupling or phonons, as the bare bands' conductivity masses, averaged over each edge's carriers at 300 K", "program": "The DFT code and BoltzTraP2 26.3.1"}, "notes": ["A carrier's mass is the harmonic mean over directions.", "The distance to the next band is the least at one k-point, among the states within 0.1 eV of the edge.", "A density-of-states mass gives the effective density of states at 300 K, and can lie under the conductivity mass where a band isn't parabolic.", "Values are capped at 50 mₑ. A heavier mass is only rough, and the interpolation's noise can make it far too light.", "Coordinates of k are in the reciprocal axes of the conventional cell.", "The remaining notes are on the crystal's structure and ground state.", "In a crystal of molecules, the gap in r²SCAN+rVV10 was typically 35 to 45% narrower than by G₀W₀ in our tests."], "values": {"electron_mass_mₑ": 29, "electron_masses_by_direction_mₑ": {"at 15° from the normal to the ac plane": 15, "at 6° from a": 48, "at 6° from the normal to the ab plane": "over 50"}, "electron_density_of_states_mass_mₑ": 15, "effective_density_of_conduction_states_at_300_K_per_cm3": 1.5e+21, "conduction_bottom_at": "zone-boundary point k = (0, 0, 0.5)", "distance_to_the_next_conduction_band_eV": 0.04, "hole_mass_mₑ": 5.8, "hole_masses_by_direction_mₑ": {"along a": 2.1, "at 24° from the normal to the ac plane": 32, "at 13° from the normal to the ab plane": "over 50"}, "hole_density_of_states_mass_mₑ": 6.8, "effective_density_of_valence_states_at_300_K_per_cm3": 4.4e+20, "valence_top_at": "Γ", "distance_to_the_next_valence_band_eV": 0.23}, "structure": {"cell": {"a": 7.742, "b": 7.878, "c": 11.271, "alpha": 78.99, "beta": 88.65, "gamma": 68.62}, "sites": [["C", "2i", 0.0114, 0.1152, 0.3228], ["C", "2i", 0.1005, 0.2553, 0.5132], ["C", "2i", 0.0846, 0.7036, 0.5178], ["C", "2i", 0.1258, 0.775, 0.6127], ["C", "2i", 0.1955, 0.0782, 0.354], ["C", "2i", 0.1994, 0.4281, 0.1057], ["C", "2i", 0.2064, 0.6038, 0.0605], ["C", "2i", 0.2393, 0.1482, 0.4486], ["C", "2i", 0.2551, 0.2936, 0.0355], ["C", "2i", 0.2692, 0.6526, 0.9474], ["C", "2i", 0.3171, 0.3368, 0.9198], ["C", "2i", 0.3242, 0.5159, 0.8789], ["C", "2i", 0.3811, 0.2346, 0.8252], ["C", "2i", 0.425, 0.3479, 0.7322], ["H", "2i", 0.0236, 0.9428, 0.7485], ["H", "2i", 0.1356, 0.3052, 0.5888], ["H", "2i", 0.1507, 0.4006, 0.1953], ["H", "2i", 0.1946, 0.6208, 0.4682], ["H", "2i", 0.2494, 0.1574, 0.0691], ["H", "2i", 0.2749, 0.7889, 0.9175], ["H", "2i", 0.3041, 0.994, 0.3043], ["H", "2i", 0.3828, 0.1197, 0.4726], ["H", "2i", 0.3936, 0.0934, 0.8256], ["H", "2i", 0.4759, 0.3261, 0.6442], ["O", "2i", 0.0902, 0.7024, 0.2358], ["O", "2i", 0.1583, 0.8957, 0.0967], ["O", "2i", 0.3807, 0.8473, 0.7201], ["O", "2i", 0.4755, 0.6521, 0.5622], ["N", "2i", 0.1477, 0.7429, 0.1359], ["N", "2i", 0.3976, 0.5182, 0.7644], ["S", "2i", 0.3586, 0.7134, 0.6579]], "relaxed_in": "r²SCAN+rVV10", "starting_structure": "a measured one from the Crystallography Open Database"}, "ground_state": {"method": "r²SCAN+rVV10", "program": "dft", "energy_above_hull_meV_per_atom": 363, "magnetic_order": "none"}, "notes_on_the_results": {"notes": ["The conduction band comes within 0.02 eV of its bottom at Γ too.", "Electrons, whose edge lies at the zone-boundary point k = (0, 0, 0.5): 14.7 mₑ at 15° from the normal to the ac plane, 47.9 at 6° from a and 75 at 6° from the normal to the ab plane, with a harmonic mean of 29.4. Their band comes within 0.02 eV of that edge at Γ, where the gap counts as direct. Their density-of-states mass, with all bands and valleys, is 15.0 mₑ. At the edge's own wavevector, the next band lies 0.23 eV higher. Among the states within 0.1 eV of the edge, that vertical distance falls to about 0.04 eV.", "Holes, whose edge lies at Γ: 2.13 mₑ along a, 31.6 at 24° from the normal to the ac plane and 72 at 13° from the normal to the ab plane, with a harmonic mean of 5.84. Their density-of-states mass, with all bands and valleys, is 6.77 mₑ. At the edge's own wavevector, the next band lies 0.45 eV lower. Among the states within 0.1 eV of the edge, that vertical distance falls to about 0.23 eV.", "The remaining notes are on the crystal's structure and ground state.", "Its volume ends 7% smaller than in the measured structure from which it began. The calculation leaves out thermal and zero-point expansion."], "on_the_method": {"known_error": "We have no test on crystals of molecules or on bands as narrow as its electrons' and holes', whose masses depend strongly on the functional, and whose real carriers often hop as small polarons."}}, "run_times": {"this_property": ["r²SCAN+rVV10 single point with band energies, 5 runs (62 atoms, 18 k-points): from 10 s (bands at 1 k-point) to 1.9 min (bands at 320 k-points) on 16 vCPUs (Intel Xeon), summing to 5.3 min.", "BoltzTraP2, band interpolation and Boltzmann transport (62 atoms, 5 bands, 305 irreducible k-points): 2 s on 4 vCPUs (Intel Xeon).", "Together these used 85 vCPU-minutes."]}}